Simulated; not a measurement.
{"series": "A free film of monoclinic (P2₁/c) Hf0.5Zr0.5O2 with (-111) faces, 6 layers of cations thick, at its crystal's own lattice, with both faces ended alike, doped with 1 × (1 Si for Hf) in the cell", "what_changes": "the ending", "about": "These values are gathered from the members' own records, and the series may have further members that aren't given here. A pair of members is compared in the methods that have both. The methods disagree on it if two put it in opposite orders, each by more than any stated margin, and it's otherwise too close to tell if one is within that margin. Signs are counted likewise. A percentage is null where the mean size is within the margin. Agreement between methods doesn't show that they're right.", "quantities": [{"quantity": "the segregation energy from the middle to the top layer, in eV for each atom of the first-named dopant", "methods_and_checks": ["Single points, in VASP unless another code is named, on r²SCAN+rVV10 structures that the learned potential PET-MAD searched, at 0 K with static nuclei. One-shot HSE06 is HSE06's energy and levels on r²SCAN+rVV10's orbitals, without self-consistency. Each member is in the lowest form that was found to keep its phase and its dopants' depth, and their sites in those needn't be alike. r²SCAN+rVV10's segregation energies, against 4 estimated from annealed surfaces (Y in ZrO2 and Al2O3, Ca in MgO and Mg in Al2O3): 143% off on average (our mark is 50%), and 3 are too large in size; 4 of 4 have the right sign. This missed our marks. Their trends across dopants, and the solution energies, are unchecked. A search with twice the effort, from another seed, found a lower form, by over 0.05 eV a cell, in 3 of 35 of the dopants' depths that keep their phase. The largest gain was 1.05 eV a cell, or 70% of their mean solution energy."], "members": [{"member": "bare", "r²SCAN+rVV10": -1.154, "r²SCAN": -1.113, "PBEsol": -1.077, "LDA": -1.105, "one-shot HSE06": -1.178}, {"member": "2 × (H2O taken up) on each face", "note": "Its record lists doubts.", "r²SCAN+rVV10": -1.345, "r²SCAN": -1.253, "PBEsol": -1.343, "LDA": -1.571, "one-shot HSE06": -1.195}], "agreement": {"margin": 0.03, "all methods": {"on_each_member's_sign": {"agree": 2, "disagree": 0}, "on_each_pair's_order": {"agree": 0, "disagree": 0, "too_close_to_tell": 1}}, "r²SCAN against r²SCAN+rVV10": {"on_each_member's_sign": {"agree": 2, "disagree": 0}, "on_each_pair's_order": {"agree": 1, "disagree": 0}, "mean_difference": 0.0665, "mean_absolute_difference_as_percent_of_the_mean_size": 5.3, "mean_absolute_difference_in_changes_between_members_as_percent_of_their_mean_size": 26.7}, "PBEsol against r²SCAN+rVV10": {"on_each_member's_sign": {"agree": 2, "disagree": 0}, "on_each_pair's_order": {"agree": 1, "disagree": 0}, "mean_difference": 0.0395, "mean_absolute_difference_as_percent_of_the_mean_size": 3.2, "mean_absolute_difference_in_changes_between_members_as_percent_of_their_mean_size": 39.3}, "LDA against r²SCAN+rVV10": {"on_each_member's_sign": {"agree": 2, "disagree": 0}, "on_each_pair's_order": {"agree": 1, "disagree": 0}, "mean_difference": -0.0885, "mean_absolute_difference_as_percent_of_the_mean_size": 11.0, "mean_absolute_difference_in_changes_between_members_as_percent_of_their_mean_size": 144.0}, "one-shot HSE06 against r²SCAN+rVV10": {"on_each_member's_sign": {"agree": 2, "disagree": 0}, "on_each_pair's_order": {"agree": 0, "disagree": 0, "too_close_to_tell": 1}, "mean_difference": 0.063, "mean_absolute_difference_as_percent_of_the_mean_size": 7.0, "mean_absolute_difference_in_changes_between_members_as_percent_of_their_mean_size": 91.1}}}, {"quantity": "the segregation energy from the middle to the second layer, in eV for each atom of the first-named dopant", "methods_and_checks": ["Single points, in VASP unless another code is named, on r²SCAN+rVV10 structures that the learned potential PET-MAD searched, at 0 K with static nuclei. One-shot HSE06 is HSE06's energy and levels on r²SCAN+rVV10's orbitals, without self-consistency. Each member is in the lowest form that was found to keep its phase and its dopants' depth, and their sites in those needn't be alike. r²SCAN+rVV10's segregation energies, against 4 estimated from annealed surfaces (Y in ZrO2 and Al2O3, Ca in MgO and Mg in Al2O3): 143% off on average (our mark is 50%), and 3 are too large in size; 4 of 4 have the right sign. This missed our marks. Their trends across dopants, and the solution energies, are unchecked. A search with twice the effort, from another seed, found a lower form, by over 0.05 eV a cell, in 3 of 35 of the dopants' depths that keep their phase. The largest gain was 1.05 eV a cell, or 70% of their mean solution energy."], "members": [{"member": "bare", "r²SCAN+rVV10": -0.035, "r²SCAN": -0.019, "PBEsol": -0.014, "LDA": -0.022, "one-shot HSE06": 0.007}, {"member": "2 × (H2O taken up) on each face", "note": "Its record lists doubts.", "r²SCAN+rVV10": -0.386, "r²SCAN": -0.363, "PBEsol": -0.352, "LDA": -0.463, "one-shot HSE06": -0.387}], "agreement": {"margin": 0.03, "all methods": {"on_each_member's_sign": {"agree": 1, "disagree": 0, "too_close_to_tell": 1}, "on_each_pair's_order": {"agree": 1, "disagree": 0}}, "r²SCAN against r²SCAN+rVV10": {"on_each_member's_sign": {"agree": 1, "disagree": 0, "too_close_to_tell": 1}, "on_each_pair's_order": {"agree": 1, "disagree": 0}, "mean_difference": 0.0195, "mean_absolute_difference_as_percent_of_the_mean_size": 9.3, "mean_absolute_difference_in_changes_between_members_as_percent_of_their_mean_size": 2.0}, "PBEsol against r²SCAN+rVV10": {"on_each_member's_sign": {"agree": 1, "disagree": 0, "too_close_to_tell": 1}, "on_each_pair's_order": {"agree": 1, "disagree": 0}, "mean_difference": 0.0275, "mean_absolute_difference_as_percent_of_the_mean_size": 13.1, "mean_absolute_difference_in_changes_between_members_as_percent_of_their_mean_size": 3.7}, "LDA against r²SCAN+rVV10": {"on_each_member's_sign": {"agree": 1, "disagree": 0, "too_close_to_tell": 1}, "on_each_pair's_order": {"agree": 1, "disagree": 0}, "mean_difference": -0.032, "mean_absolute_difference_as_percent_of_the_mean_size": 21.4, "mean_absolute_difference_in_changes_between_members_as_percent_of_their_mean_size": 25.6}, "one-shot HSE06 against r²SCAN+rVV10": {"on_each_member's_sign": {"agree": 1, "disagree": 0, "too_close_to_tell": 1}, "on_each_pair's_order": {"agree": 1, "disagree": 0}, "mean_difference": 0.0205, "mean_absolute_difference_as_percent_of_the_mean_size": 10.2, "mean_absolute_difference_in_changes_between_members_as_percent_of_their_mean_size": 12.3}}}, {"quantity": "the segregation energy from the second to the top layer, in eV for each atom of the first-named dopant", "methods_and_checks": ["Single points, in VASP unless another code is named, on r²SCAN+rVV10 structures that the learned potential PET-MAD searched, at 0 K with static nuclei. One-shot HSE06 is HSE06's energy and levels on r²SCAN+rVV10's orbitals, without self-consistency. Each member is in the lowest form that was found to keep its phase and its dopants' depth, and their sites in those needn't be alike. r²SCAN+rVV10's segregation energies, against 4 estimated from annealed surfaces (Y in ZrO2 and Al2O3, Ca in MgO and Mg in Al2O3): 143% off on average (our mark is 50%), and 3 are too large in size; 4 of 4 have the right sign. This missed our marks. Their trends across dopants, and the solution energies, are unchecked. A search with twice the effort, from another seed, found a lower form, by over 0.05 eV a cell, in 3 of 35 of the dopants' depths that keep their phase. The largest gain was 1.05 eV a cell, or 70% of their mean solution energy."], "members": [{"member": "bare", "r²SCAN+rVV10": -1.119, "r²SCAN": -1.093, "PBEsol": -1.063, "LDA": -1.083, "one-shot HSE06": -1.185}, {"member": "2 × (H2O taken up) on each face", "note": "Its record lists doubts.", "r²SCAN+rVV10": -0.959, "r²SCAN": -0.89, "PBEsol": -0.991, "LDA": -1.108, "one-shot HSE06": -0.808}], "agreement": {"margin": 0.03, "all methods": {"on_each_member's_sign": {"agree": 2, "disagree": 0}, "on_each_pair's_order": {"agree": 0, "disagree": 0, "too_close_to_tell": 1}}, "r²SCAN against r²SCAN+rVV10": {"on_each_member's_sign": {"agree": 2, "disagree": 0}, "on_each_pair's_order": {"agree": 1, "disagree": 0}, "mean_difference": 0.0475, "mean_absolute_difference_as_percent_of_the_mean_size": 4.6, "mean_absolute_difference_in_changes_between_members_as_percent_of_their_mean_size": 26.9}, "PBEsol against r²SCAN+rVV10": {"on_each_member's_sign": {"agree": 2, "disagree": 0}, "on_each_pair's_order": {"agree": 1, "disagree": 0}, "mean_difference": 0.012, "mean_absolute_difference_as_percent_of_the_mean_size": 4.2, "mean_absolute_difference_in_changes_between_members_as_percent_of_their_mean_size": 55.0}, "LDA against r²SCAN+rVV10": {"on_each_member's_sign": {"agree": 2, "disagree": 0}, "on_each_pair's_order": {"agree": 0, "disagree": 0, "too_close_to_tell": 1}, "mean_difference": -0.0565, "mean_absolute_difference_as_percent_of_the_mean_size": 8.9, "mean_absolute_difference_in_changes_between_members_as_percent_of_their_mean_size": 115.6}, "one-shot HSE06 against r²SCAN+rVV10": {"on_each_member's_sign": {"agree": 2, "disagree": 0}, "on_each_pair's_order": {"agree": 1, "disagree": 0}, "mean_difference": 0.0425, "mean_absolute_difference_as_percent_of_the_mean_size": 10.4, "mean_absolute_difference_in_changes_between_members_as_percent_of_their_mean_size": 135.6}}}, {"quantity": "the solution energy in the middle, against the dopants' and the host's own compounds, in eV for each atom of the first-named dopant", "methods_and_checks": ["Single points, in VASP unless another code is named, on r²SCAN+rVV10 structures that the learned potential PET-MAD searched, at 0 K with static nuclei. One-shot HSE06 is HSE06's energy and levels on r²SCAN+rVV10's orbitals, without self-consistency. Each member is in the lowest form that was found to keep its phase and its dopants' depth, and their sites in those needn't be alike. r²SCAN+rVV10's segregation energies, against 4 estimated from annealed surfaces (Y in ZrO2 and Al2O3, Ca in MgO and Mg in Al2O3): 143% off on average (our mark is 50%), and 3 are too large in size; 4 of 4 have the right sign. This missed our marks. Their trends across dopants, and the solution energies, are unchecked. A search with twice the effort, from another seed, found a lower form, by over 0.05 eV a cell, in 3 of 35 of the dopants' depths that keep their phase. The largest gain was 1.05 eV a cell, or 70% of their mean solution energy."], "members": [{"member": "bare", "r²SCAN+rVV10": 2.104, "r²SCAN": 2.152, "PBEsol": 1.999, "LDA": 1.948, "one-shot HSE06": 2.218}, {"member": "2 × (H2O taken up) on each face", "note": "Its record lists doubts.", "r²SCAN+rVV10": 2.087, "r²SCAN": 2.15, "PBEsol": 1.984, "LDA": 1.919, "one-shot HSE06": 2.241}], "agreement": {"margin": 0.03, "all methods": {"on_each_member's_sign": {"agree": 2, "disagree": 0}, "on_each_pair's_order": {"agree": 0, "disagree": 0, "too_close_to_tell": 1}}, "r²SCAN against r²SCAN+rVV10": {"on_each_member's_sign": {"agree": 2, "disagree": 0}, "on_each_pair's_order": {"agree": 0, "disagree": 0, "too_close_to_tell": 1}, "mean_difference": 0.0555, "mean_absolute_difference_as_percent_of_the_mean_size": 2.6, "mean_absolute_difference_in_changes_between_members_as_percent_of_their_mean_size": null}, "PBEsol against r²SCAN+rVV10": {"on_each_member's_sign": {"agree": 2, "disagree": 0}, "on_each_pair's_order": {"agree": 0, "disagree": 0, "too_close_to_tell": 1}, "mean_difference": -0.104, "mean_absolute_difference_as_percent_of_the_mean_size": 5.0, "mean_absolute_difference_in_changes_between_members_as_percent_of_their_mean_size": null}, "LDA against r²SCAN+rVV10": {"on_each_member's_sign": {"agree": 2, "disagree": 0}, "on_each_pair's_order": {"agree": 0, "disagree": 0, "too_close_to_tell": 1}, "mean_difference": -0.162, "mean_absolute_difference_as_percent_of_the_mean_size": 7.7, "mean_absolute_difference_in_changes_between_members_as_percent_of_their_mean_size": null}, "one-shot HSE06 against r²SCAN+rVV10": {"on_each_member's_sign": {"agree": 2, "disagree": 0}, "on_each_pair's_order": {"agree": 0, "disagree": 0, "too_close_to_tell": 1}, "mean_difference": 0.134, "mean_absolute_difference_as_percent_of_the_mean_size": 6.4, "mean_absolute_difference_in_changes_between_members_as_percent_of_their_mean_size": null}}}, {"quantity": "the solution energy in the top layer, against the dopants' and the host's own compounds, in eV for each atom of the first-named dopant", "methods_and_checks": ["Single points, in VASP unless another code is named, on r²SCAN+rVV10 structures that the learned potential PET-MAD searched, at 0 K with static nuclei. One-shot HSE06 is HSE06's energy and levels on r²SCAN+rVV10's orbitals, without self-consistency. Each member is in the lowest form that was found to keep its phase and its dopants' depth, and their sites in those needn't be alike. r²SCAN+rVV10's segregation energies, against 4 estimated from annealed surfaces (Y in ZrO2 and Al2O3, Ca in MgO and Mg in Al2O3): 143% off on average (our mark is 50%), and 3 are too large in size; 4 of 4 have the right sign. This missed our marks. Their trends across dopants, and the solution energies, are unchecked. A search with twice the effort, from another seed, found a lower form, by over 0.05 eV a cell, in 3 of 35 of the dopants' depths that keep their phase. The largest gain was 1.05 eV a cell, or 70% of their mean solution energy."], "members": [{"member": "bare", "r²SCAN+rVV10": 0.95, "r²SCAN": 1.04, "PBEsol": 0.922, "LDA": 0.843, "one-shot HSE06": 1.04}, {"member": "2 × (H2O taken up) on each face", "note": "Its record lists doubts.", "r²SCAN+rVV10": 0.743, "r²SCAN": 0.897, "PBEsol": 0.642, "LDA": 0.348, "one-shot HSE06": 1.045}], "agreement": {"margin": 0.03, "all methods": {"on_each_member's_sign": {"agree": 2, "disagree": 0}, "on_each_pair's_order": {"agree": 0, "disagree": 0, "too_close_to_tell": 1}}, "r²SCAN against r²SCAN+rVV10": {"on_each_member's_sign": {"agree": 2, "disagree": 0}, "on_each_pair's_order": {"agree": 1, "disagree": 0}, "mean_difference": 0.122, "mean_absolute_difference_as_percent_of_the_mean_size": 14.4, "mean_absolute_difference_in_changes_between_members_as_percent_of_their_mean_size": 30.9}, "PBEsol against r²SCAN+rVV10": {"on_each_member's_sign": {"agree": 2, "disagree": 0}, "on_each_pair's_order": {"agree": 1, "disagree": 0}, "mean_difference": -0.0645, "mean_absolute_difference_as_percent_of_the_mean_size": 7.6, "mean_absolute_difference_in_changes_between_members_as_percent_of_their_mean_size": 35.3}, "LDA against r²SCAN+rVV10": {"on_each_member's_sign": {"agree": 2, "disagree": 0}, "on_each_pair's_order": {"agree": 1, "disagree": 0}, "mean_difference": -0.251, "mean_absolute_difference_as_percent_of_the_mean_size": 29.7, "mean_absolute_difference_in_changes_between_members_as_percent_of_their_mean_size": 139.1}, "one-shot HSE06 against r²SCAN+rVV10": {"on_each_member's_sign": {"agree": 2, "disagree": 0}, "on_each_pair's_order": {"agree": 0, "disagree": 0, "too_close_to_tell": 1}, "mean_difference": 0.196, "mean_absolute_difference_as_percent_of_the_mean_size": 23.2, "mean_absolute_difference_in_changes_between_members_as_percent_of_their_mean_size": 102.4}}}, {"quantity": "the change in the top's vacuum level over the bottom's, with the dopants in the top layer, in eV", "methods_and_checks": [{"for": ["bare"], "about": "Single points, in VASP unless another code is named, on r²SCAN+rVV10 structures that the learned potential PET-MAD searched, at 0 K with static nuclei. One-shot HSE06 is HSE06's energy and levels on r²SCAN+rVV10's orbitals, without self-consistency. Each member is in the lowest form that was found to keep its phase and its dopants' depth, and their sites in those needn't be alike. It hasn't been checked against measurements. A search with twice the effort, from another seed, found a lower form, by over 0.05 eV a cell, in 3 of 35 of the dopants' depths that keep their phase. The largest gain was 1.05 eV a cell, or 70% of their mean solution energy. A doped film often has several nearly tied forms, and which is lowest can change the vacuum's step by 1 eV, or as much as its whole size."}, {"for": ["2 × (H2O taken up) on each face"], "about": "Single points, in VASP unless another code is named, on r²SCAN+rVV10 structures that the learned potential PET-MAD searched, at 0 K with static nuclei. One-shot HSE06 is HSE06's energy and levels on r²SCAN+rVV10's orbitals, without self-consistency. Each member is in the lowest form that was found to keep its phase and its dopants' depth, and their sites in those needn't be alike. It hasn't been checked against measurements. A search with twice the effort, from another seed, found a lower form, by over 0.05 eV a cell, in 3 of 35 of the dopants' depths that keep their phase. The largest gain was 1.05 eV a cell, or 70% of their mean solution energy. With hydrogen on the faces, the levels depend on which of several nearly tied arrangements is lowest. In 33 of our first 94 watered films with several forms, those within 0.1 eV of each other differed by over 0.5 eV in the vacuum's step, and by up to 1.9 eV, or 30% of an ionisation energy. A doped film often has several nearly tied forms, and which is lowest can change the vacuum's step by 1 eV, or as much as its whole size."}], "members": [{"member": "bare", "r²SCAN+rVV10": 0.72, "r²SCAN": 0.73, "PBEsol": 0.68, "LDA": 0.67}, {"member": "2 × (H2O taken up) on each face", "note": "Its record lists doubts.", "r²SCAN+rVV10": -0.3, "r²SCAN": -0.3, "PBEsol": -0.28, "LDA": -0.28}], "agreement": {"margin": 0.05, "all methods": {"on_each_member's_sign": {"agree": 2, "disagree": 0}, "on_each_pair's_order": {"agree": 1, "disagree": 0}}, "r²SCAN against r²SCAN+rVV10": {"on_each_member's_sign": {"agree": 2, "disagree": 0}, "on_each_pair's_order": {"agree": 1, "disagree": 0}, "mean_difference": 0.005, "mean_absolute_difference_as_percent_of_the_mean_size": 1.0, "mean_absolute_difference_in_changes_between_members_as_percent_of_their_mean_size": 1.0}, "PBEsol against r²SCAN+rVV10": {"on_each_member's_sign": {"agree": 2, "disagree": 0}, "on_each_pair's_order": {"agree": 1, "disagree": 0}, "mean_difference": -0.01, "mean_absolute_difference_as_percent_of_the_mean_size": 5.9, "mean_absolute_difference_in_changes_between_members_as_percent_of_their_mean_size": 5.9}, "LDA against r²SCAN+rVV10": {"on_each_member's_sign": {"agree": 2, "disagree": 0}, "on_each_pair's_order": {"agree": 1, "disagree": 0}, "mean_difference": -0.015, "mean_absolute_difference_as_percent_of_the_mean_size": 6.9, "mean_absolute_difference_in_changes_between_members_as_percent_of_their_mean_size": 6.9}}}]}